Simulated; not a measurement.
{"formula": "Tb2CoGe2", "space_group": "C2/m", "property": "orbital make-up of the electronic states", "method": {"name": "r²SCAN, with Löwdin's projections of the states", "program": "our DFT code", "known_error": "In our tests on 61 crystals, our DFT code and VASP agreed within 0.05 eV on a centre and 1 point on a share nine times in ten, but another choice of orbitals often changes a share by 10 to 60% of itself, and typically moves a centre by 0.1 eV, or by 0.3 for an early metal's d and 0.7 for a metal's p."}, "notes": ["Our DFT code projects the states on free atoms' orbitals, made orthogonal by Löwdin's method, and our own script averages over energy, so counts and shares are approximate.", "A shell's centre is the mean energy of the middle 80% of its filled states, over all its element's atoms, and its marks are the means around their 10% and 90% points. Its count includes its share of the bonds, so a formally empty shell has one too.", "Energies are from the Fermi level, and states are counted down to −12 eV, or −17 for Tb 5d, Ge 4s and Ge 4p. A shell may have gaps between its marks, so its centre is a mean and needn't be a level. Weight in a distant band can pull a mark far out, and the centre too.", "Densities of states are of both spins, and are converged to about 5%, except beside narrow peaks and in dips. Those at the Fermi level are averaged over about 0.1 eV, so beside a steep edge they take in its tail.", "The rest of the states lies in shells that aren't named, such as most elements' outer s, or in no orbital, as between the atoms. Most metals' empty p shells aren't projected on, so their neighbours' counts and shares take in part of that weight.", "The d shell of Tb is wide enough to take in part of the neighbours' states, so its weight in the filled states and at the Fermi level can be too high.", "The remaining notes are on the crystal's structure and ground state.", "Tb is calculated as trivalent, with its 4f electrons held in the core, so their moment and levels are left out. Its PAW file is pslibrary's, regenerated with an added f projector that was set by agreement with VASP.", "r²SCAN puts the magnetic metals Cr, Fe and Co too low in energy beside many of their compounds, so one that has been made can seem unstable, most of all where that element is among its competing phases.", "r²SCAN can give a metal moments that are too large, or that the real one lacks, and can choose the wrong order."], "caution": "The crystal's structure or ground state is in some doubt; see the notes after the results.", "values": {"filled_shells": {"Tb 5d": {"electrons_per_atom": 2.2, "centre_eV": -2.36, "lower_mark_eV": -7.3, "upper_mark_eV": -0.4}, "Co 3d": {"electrons_per_atom": 7.9, "centre_eV": -1.76, "lower_mark_eV": -3.2, "upper_mark_eV": -0.6}, "Ge 4s": {"electrons_per_atom": 1.4, "centre_eV": -8.81, "lower_mark_eV": -10.1, "upper_mark_eV": -5.5}, "Ge 4p": {"electrons_per_atom": 3.0, "centre_eV": -2.73, "lower_mark_eV": -5.0, "upper_mark_eV": -0.9}}, "states_at_the_fermi_level_per_eV_per_atom": 0.47, "mean_states_per_eV_per_atom_in_ranges_from_the_fermi_level": {"−1.5 to 0 eV": 0.89, "−0.3 to 0 eV": 0.53, "0 to 0.3 eV": 0.49, "0 to 1.5 eV": 0.54}, "shares_at_the_fermi_level_percent": {"Tb 5d": 39, "Co 3d": 37, "Ge 4p": 18, "Ge 4s": 1, "the rest": 5}, "states_at_the_fermi_level_per_eV_per_atom_of_its_element": {"Tb 5d": 0.46, "Co 3d": 0.87, "Ge 4s": 0.014, "Ge 4p": 0.21}}, "structure": {"cell": {"a": 10.523, "b": 4.168, "c": 10.246, "beta": 117.39}, "sites": [["Tb", "4i", 0.0073, 0, 0.3328], ["Tb", "4i", 0.1902, 0, 0.1156], ["Co", "4i", 0.2755, 0, 0.6608], ["Ge", "4i", 0.34, 0, 0.4392], ["Ge", "4i", 0.4862, 0, 0.1198]], "relaxed_in": "r²SCAN", "starting_structure": "a calculated one from the Materials Project"}, "ground_state": {"method": "r²SCAN", "program": "our DFT code", "energy_above_hull_meV_per_atom": 26, "magnetic_order_without_4f_moments": "antiferromagnetic"}, "notes_on_the_results": {"notes": ["Within 1.5 eV of the Fermi level the density of states, per eV and atom and averaged over about 0.1 eV, is highest (1.31) at −1.20 eV. Within 1.5 eV of the Fermi level it is lowest (0.28) at +1.05 eV.", "The remaining notes are on the crystal's structure and ground state.", "Started from a learned potential's guess instead, DFT relaxes the crystal into another form, with space group C2/m and 19.90 Å³ per atom, which is 9 meV per atom lower, and which the energy above the hull doesn't count.", "Learned potentials relaxed some other structures of this formula and put them higher, and DFT didn't calculate them, so one may still be lower."]}, "run_times": {"this_property": ["Our DFT code, r²SCAN single point with density of states (20 atoms, 140 k-points, 936-point k-mesh for the density of states, spin-polarised): 6.9 min on 16 vCPUs (AMD EPYC)."]}}